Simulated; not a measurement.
{"formula": "RhSb3", "space_group": "Im-3", "property": "the band gap in the modified Becke–Johnson potential, a semilocal stand-in for a hybrid", "method": {"name": "the mBJ potential, starting from the crystal as relaxed in r²SCAN", "program": "VASP 6.6.1", "run_in": "mBJ", "in_general": "Tran and Blaha's potential (2009) is made for gaps. It is self-consistent on the ground state's structure and magnetic order, without spin–orbit coupling. In our tests against measured gaps, it erred by 0.2 eV without bias for 29 common s–p semiconductors, where r²SCAN was 0.55 too low. mBJ averaged 0.7 too low for wide-gap insulators, 0.4 for empty d shells and 1.3 for copper(I). Open d shells can be far off. VASP gives the potential and its levels, and our own scripts find the band edges.", "caveats": ["The authors of mBJ fitted its two parameters to the measured band gaps of 23 solids, and this crystal may have been among them."]}, "structure": {"cell": {"a": 9.312}, "sites": [["Rh", "8c", 0.25, 0.25, 0.25], ["Sb", "24g", 0, 0.1543, 0.3397]], "relaxed_in": "r²SCAN", "starting_structure": "a measured one from the Crystallography Open Database"}, "values": {"band_gap_in_mBJ_in_eV": 0, "excess_of_the_least_direct_gap_over_the_band_gap_in_mBJ_in_eV": null}, "notes_on_the_results": {"notes": ["Band gap in mBJ, by VASP, on the structure that r²SCAN gave: none, or under 0.05 eV, as the valence and conduction bands touch or nearly do. Both edges are at Γ. The bands cross or nearly do, for instance at Γ. It was run without spin, as the ground state has no moments, so a gap that needs moments, as a Mott insulator's does, would be missed.", "The potential's strength c, which follows from the cell's mean of |∇ρ|/ρ, is 1.20. Becke and Johnson's own potential has c = 1.", "Band gap in r²SCAN itself, by our DFT code in the ground state: none, or under 0.05 eV, as the valence and conduction bands touch or nearly do. Both edges are at Γ. The bands cross or nearly do, for instance at Γ."]}, "run_times": {"this_calculation": ["VASP, mBJ ground state and band-edge search (16 atoms, 4×4×4 k-mesh): 9.5 min on 16 vCPUs (Intel Xeon)."]}}